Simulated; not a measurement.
{"formula": "NbAu2", "space_group": "P6/mmm", "property": "phonon spectrum", "method": {"name": "harmonic phonons by finite displacements in r²SCAN", "program": "The DFT code for the forces and phonopy 4.13 for the interpolation, with our own scripts for the force constants and sums", "known_error": "In our tests on crystals that r²SCAN makes metals without moments, the entropy at 298 K was typically 2% from the measured one and at worst 13% too low (13 crystals), the highest optical frequency at Γ, without any longitudinal shift, typically 4% and at worst 14% (14), and the zone's boundary wasn't tested."}, "notes": ["The force constants are from frozen waves at 6 distinct wavevectors, on a superlattice that is at least 9 Å across. The softest waves were calculated again with more k-points.", "The electrons are smeared by 0.15 eV, which weakens any anomaly that comes from the Fermi surface.", "The sums over the modes are given whether or not the crystal survives to each temperature, and leave out anharmonicity, thermal expansion and the electrons' part.", "The k-points can move a metal's low modes far: in our tests a denser mesh raised one by half in one metal, and made a large imaginary one real in another.", "An instability that the Fermi surface causes between the calculated wavevectors could be missed, as could a weak one to a uniform strain.", "The Debye temperature is that of a Debye spectrum with the same mean frequency, and can lie far from the usual one, which rests on the sound waves.", "The values leave out spin–orbit coupling."], "caution": "Some of these results are doubtful; see the notes after them.", "values": {"has_imaginary_modes": null, "highest_frequency_cm-1": 189, "optical_frequencies_at_gamma_cm-1": [58, 103, 148, 148, 171, 171], "frequencies_at_zone_boundary_cm-1": {"L": [37, 58, 109, 147, 160, 167, 169, 171, 189], "M": [47, 56, 61, 89, 104, 124, 156, 158, 188], "A": [63, 63, 131, 162, 162, 165, 176, 176, 182]}, "dispersion_cm-1": {"(ζ, 0, 0)": {"ζ = 0": [0, 0, 0, 58, 103, 148, 148, 171, 171], "ζ = 1/8*": [19, 23, 45, 57, 101, 143, 143, 173, 175], "ζ = 1/4*": [35, 43, 55, 83, 97, 134, 136, 174, 181], "ζ = 3/8*": [45, 54, 56, 92, 102, 127, 140, 169, 186], "ζ = 1/2": [47, 56, 61, 89, 104, 124, 156, 158, 188]}, "(ζ, ζ, 0)": {"ζ = 0": [0, 0, 0, 58, 103, 148, 148, 171, 171], "ζ = 1/6*": [39, 46, 54, 93, 96, 128, 138, 174, 182], "ζ = 1/4*": [51, 52, 55, 90, 111, 120, 149, 170, 183], "ζ = 1/3*": [53, 53, 55, 87, 115, 115, 164, 164, 180], "ζ = 1/2": [47, 56, 61, 89, 104, 124, 156, 158, 188]}, "(0, 0, ζ)": {"ζ = 0": [0, 0, 0, 58, 103, 148, 148, 171, 171], "ζ = 1/8*": [25, 25, 74, 77, 143, 149, 149, 170, 170], "ζ = 1/4": [47, 47, 116, 128, 156, 156, 167, 167, 181], "ζ = 3/8*": [60, 60, 151, 161, 164, 164, 168, 169, 169], "ζ = 1/2": [63, 63, 131, 162, 162, 165, 176, 176, 182]}}, "density_of_states": {"bin_width_cm-1": 10, "percent_of_modes": [0, 0, 0, 1, 2, 12, 4, 3, 3, 4, 6, 5, 5, 7, 9, 8, 12, 13, 6]}, "mean_frequency_cm-1": 127, "mean_frequency_by_element_cm-1": {"Nb": 144, "Au": 119}, "debye_temperature_of_the_mean_frequency_K": 244, "widest_gap_cm-1": 0, "zero_point_energy_meV_per_atom": 23.6, "vibrational_free_energy_meV_per_atom": {"50 K": 23, "100 K": 17, "200 K": -7, "298 K": -43, "600 K": -196, "1000 K": -460}, "vibrational_entropy_J_per_K_mol_atoms": {"50 K": 5.2, "100 K": 15.4, "200 K": 30.1, "298 K": 39.6, "600 K": 56.7, "1000 K": 69.4}, "isochoric_heat_capacity_J_per_K_mol_atoms": {"50 K": 10.0, "100 K": 18.7, "200 K": 23.1, "298 K": 24.1, "600 K": 24.7, "1000 K": 24.9}, "isochoric_specific_heat_at_298_K_J_per_g_K": 0.148, "mean_on_site_force_constant_N_per_m": {"Nb": 119, "Au": 189}, "rms_displacement_along_one_axis_at_298_K_Å": null, "rms_displacement_along_one_axis_at_0_K_Å": null, "rms_displacement_by_axis_at_298_K_Å": null}, "structure": {"cell": {"a": 4.662, "c": 2.743}, "sites": [["Nb", "1a", 0, 0, 0], ["Au", "2d", "1/3", "2/3", 0.5]], "relaxed_in": "r²SCAN", "starting_structure": "a measured one from the Crystallography Open Database"}, "ground_state": {"method": "r²SCAN", "program": "dft", "energy_above_hull_meV_per_atom": 0, "magnetic_order": "none"}, "notes_on_the_results": {"notes": ["No mode is imaginary at the wavevectors that were calculated. Between them the interpolation dips to 23i cm⁻¹ in a few modes, which is probably its own error. Calculated directly at H, where it gave 23i, the lowest mode is 63 cm⁻¹.", "The mode of 37 cm⁻¹ at L is within the calculation's noise of zero, and so might be imaginary.", "The zone's boundary is listed only where a wave doubles the cell. The softest mode there has 99% of its kinetic energy on Nb, and moves the atoms mostly along c. Nb moves furthest.", "The spectrum has no gap wider than 6 cm⁻¹.", "The displacements are unsettled and may be far off, and the sums at 50 to 200 K are less sure than the rest, since they rest on the longest waves, which the interpolation makes too soft.", "The dispersion's lines are in the reciprocal axes of the conventional cell, and run from Γ up to the wave that doubles the primitive cell. A point with * is interpolated, which is least sure for the lowest branches, and can make a real mode imaginary. On a superlattice under 10 Å across, a low mode with * can be off by half or more, as one was in our test of HfVGe. Here the interpolation may well make the lowest modes too soft.", "The remaining notes are on the crystal's structure and ground state.", "Learned potentials relaxed some other structures of this formula and put them higher, and DFT didn't calculate them, so one may still be lower."]}, "run_times": {"this_property": ["r²SCAN single point, 3 runs (3 atoms): from 6 s (7,168 k-points) to 15 s (4,608 k-points) on 4 vCPUs (AMD EPYC), summing to 31 s.", "r²SCAN single point, 15 runs: from 17 s (3 atoms, 4,608 k-points) to 2.3 min (12 atoms, 1,152 k-points) on 16 vCPUs, summing to 14 min.", "phonopy, phonon spectrum and thermal properties from given force constants (3 atoms): 2 s on 4 vCPUs (AMD EPYC).", "phonopy, phonon density of states from given force constants (3 atoms): 2 s on 4 vCPUs (AMD EPYC).", "phonopy, phonon dispersion from given force constants (3 atoms): 2 s on 4 vCPUs (AMD EPYC).", "Together these used 3.9 vCPU-hours."]}}